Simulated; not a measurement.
{"formula": "C4H14N2O10Te2V2", "space_group": "P2_1/c", "property": "relaxed structure and formation energy", "method": {"name": "r²SCAN+U+rVV10 (U = 1 eV on V)", "program": "dft", "known_error": "On molecular and organic crystals with hydrogen in our tests, none with a Hubbard U, it put 14 formation energies 0.1 eV per atom below their measured enthalpies, and made volumes 5% too small, on average. Its competing phases and elements may have used any of our builds. Put on one zero, their energies agreed within 0.13 meV per atom in nine of ten, but about one magnetic run in fifty ended in another state."}, "notes": ["The values with spin–orbit coupling rest on a further run, with no atom moved. All the others leave it out.", "The hull is built from a list of measured and predicted phases of these elements, in the same method. Most of those were relaxed by a learned potential and then loosely by DFT, which in a few left the potential's cell as it was.", "The energies of the metals with a U, and of O₂, F₂ and Cl₂, each have a shift that is fitted to measured formation enthalpies.", "The formation energy leaves out zero-point energy, which matters with so much hydrogen, and in our tests those of compounds rich in N–H bonds lay 0.06 to 0.19 eV per atom below their measured enthalpies.", "An organic compound can lie far above the hull and still keep, since its bonds change only over high barriers.", "The groups are judged by their atoms' distances, and leave out bonds to metals.", "A label such as H1 counts that element's sites, in the structure's order.", "Another structure of this formula may hold other molecules, as an isomer does, and then isn't a form of the same compound.", "In our tests on oxides, the gap in r²SCAN with a U missed measured ones by 0.5 eV on average, and was about as often too wide as too narrow."], "values": {"formation_energy_eV_per_atom": -0.905, "energy_above_hull_meV_per_atom": 175, "band_gap_eV": 3.27, "gap_is_direct": false, "least_direct_gap_eV": 3.3, "density_g_per_cm3": 3.09, "volume_Å3_per_atom": 9.59, "magnetic_order": "none", "formation_energy_with_spin_orbit_eV_per_atom": -0.902, "band_gap_with_spin_orbit_eV": 3.26, "least_direct_gap_with_spin_orbit_eV": 3.29, "covalent_groups_of_non_metals_per_formula_unit": {"C4H14N2": 1, "TeO3": 2}, "dimensions_of_bonding": 2, "is_polar": false, "nearest_neighbours_Å": {"N–H": 1.03, "H–C": 1.09, "V–O": 1.63, "H–O": 1.78, "O–Te": 1.9}, "neighbours": {"N": "3 H (1 at 1.03 and 2 at 1.04 Å) and 1 C at 1.49 Å", "H1, H2, H3 and H4": "1 C at 1.09 to 1.10 Å", "H5, H6 and H7": "1 N at 1.03 to 1.04 Å, facing 1 O at 1.78 to 1.85 Å (N–H···O 165 to 178°)", "V": "5 O (2 at 1.63 to 1.65 and 3 at 1.93 to 2.00 Å, the nearest two 112° apart)", "C1": "2 H at 1.09 and 1.10 Å (107° apart) and 2 C at 1.52 Å (C–C–C 114°)", "C2": "2 H at 1.09 Å (109° apart), 1 N at 1.49 Å and 1 C at 1.52 Å (N–C–C 112°)", "O1 and O2": "1 V at 1.63 to 1.65 Å", "O3": "1 H at 1.85 Å (bonded to another atom), 1 Te at 1.91 Å and 1 V at 1.93 Å (Te–O–V 119°)", "O4": "1 Te at 1.93 Å and 1 V at 1.97 Å (Te–O–V 110°)", "O5": "2 Te at 1.90 and 2.43 Å and 1 V at 2.00 Å", "Te": "4 O (3 at 1.90 to 1.93 and 1 at 2.43 Å) [TeO₃ trigonal pyramid]"}, "lowest_mixture_of_other_formulas": [{"formula": "V(OH)3", "space_group": "R-3", "share_of_atoms": 0.412, "formation_energy_eV_per_atom": -1.631, "structure_is_by_analogy": true}, {"formula": "NH4HCO3", "space_group": "Pccn", "share_of_atoms": 0.294, "formation_energy_eV_per_atom": -0.981, "structure_is_from": "the Materials Project"}, {"formula": "NH4CH2O2N", "space_group": "Ibam", "share_of_atoms": 0.162, "formation_energy_eV_per_atom": -0.74, "structure_is_from": "the Materials Project"}, {"formula": "C", "share_of_atoms": 0.073}, {"formula": "Te", "share_of_atoms": 0.059}], "energy_above_that_mixture_meV_per_atom": 175}, "measured": ["Measured at 100 K: a = 12.498 Å, b = 5.207 Å, c = 11.411 Å and β = 114.93° (Chang et al., Crystal Growth & Design, 2013; COD 4507746). The relaxed volume is 3.2% smaller. In the measured cell, the relaxed fractional coordinates put every atom but H within 0.07 Å of its measured place, and every H within 0.28 Å. A measured place of H is often rough, above all where it was found with X-rays, which hardly see H and put it too near the atom that it is bonded to.", "Measured: volume 9.90 Å³/atom (100 K, diffraction)."], "structure": {"cell": {"a": 12.424, "b": 5.151, "c": 11.207, "beta": 114.63}, "sites": [["N", "4e", 0.181, 0.2418, 0.4823], ["H", "4e", 0.0032, 0.1358, 0.3726], ["H", "4e", 0.063, 0.1389, 0.7966], ["H", "4e", 0.063, 0.703, 0.4522], ["H", "4e", 0.0794, 0.0771, 0.1421], ["H", "4e", 0.182, 0.1407, 0.5629], ["H", "4e", 0.2227, 0.1325, 0.4362], ["H", "4e", 0.2311, 0.0925, 1.019], ["V", "4e", 0.3108, 0.6656, 0.2799], ["C", "4e", 0.0068, 0.5306, 0.437], ["C", "4e", 0.0579, 0.1912, 0.8882], ["O", "4e", 0.1878, 0.5017, 0.2098], ["O", "4e", 0.2925, 0.5689, 0.8523], ["O", "4e", 0.3134, 0.6828, 0.624], ["O", "4e", 0.3815, 0.022, 0.9486], ["O", "4e", 0.462, 0.532, 0.2812], ["Te", "4e", 0.4516, 0.7214, 0.5917]], "relaxed_in": "r²SCAN+U+rVV10 (U = 1 eV on V)", "before_relaxation": {"source": "a measured one from the Crystallography Open Database", "space_group": "P2_1/c", "cell": {"a": 12.498, "b": 5.207, "c": 11.411, "beta": 114.93}, "sites": [["N", "4e", 0.1819, 0.2472, 0.4835], ["H", "4e", 0.0096, 0.1692, 0.3753], ["H", "4e", 0.0627, 0.1319, 0.8092], ["H", "4e", 0.065, 0.6829, 0.4644], ["H", "4e", 0.0655, 0.0844, 0.1273], ["H", "4e", 0.1802, 0.1937, 0.5623], ["H", "4e", 0.2108, 0.1112, 0.4494], ["H", "4e", 0.2321, 0.1077, 0.999], ["V", "4e", 0.3119, 0.6682, 0.2806], ["C", "4e", 0.0095, 0.5353, 0.4401], ["C", "4e", 0.0599, 0.1804, 0.8896], ["O", "4e", 0.1898, 0.5047, 0.2097], ["O", "4e", 0.2883, 0.5659, 0.8464], ["O", "4e", 0.3127, 0.6795, 0.6235], ["O", "4e", 0.3797, 0.0165, 0.9487], ["O", "4e", 0.4647, 0.5425, 0.2851], ["Te", "4e", 0.4497, 0.7109, 0.5931]]}}, "notes_on_the_results": {"notes": ["DFT reaches this structure both by itself and after a learned potential has taken the relaxation's first steps. No distortion of lower symmetry was looked for, except any that an order of spins or orbitals brings, so the crystal may be unstable against one.", "Through its 5 O, V shares an edge with 1 Te, and corners with 2 Te. Through its 4 O, Te shares an edge with 1 V, and corners with 2 V and 2 Te (Te–O–Te 145°). That count leaves out N and C.", "The strongest bonds, judged by their lengths, form layers and separate C₄H₁₄N₂ groups, and the shortest contact between those is H–O at 1.78 Å. Between atoms other than H it is N–O at 2.81 Å.", "The formation energy is relative to N₂ molecules, H₂ molecules, V's fitted energy, graphite, O₂'s fitted energy and trigonal Te.", "Another structure of this formula, a measured one (COD 4315628) in space group P-1, lies 5 meV per atom below the crystal. That structure has a formation energy of −0.910 eV per atom and 9.7 Å³ per atom, and is listed with 34 atoms in its primitive cell. On its own mesh of k-points, that structure's gap is 3.3 eV in r²SCAN+U+rVV10.", "The relaxed crystal is itself among the listed phases, and the Materials Project or the COD lists a sample in its space group.", "No moments survive from a start with parallel spins.", "Occupations of the d shells' natural orbitals, out of 1 for each spin, with U = 1 eV on V: V, 0.39, 0.36, 0.31, 0.30, 0.26 in both spins.", "The band gap is indirect, from the zone-boundary point k = (0.5, 0, 0) to the zone-boundary point k = (0.5, 0.5, 0). The least direct gap lies at the zone-boundary point k = (0.5, 0, 0). Here k is in the reciprocal axes of the conventional cell."]}, "run_times": {"relaxation_and_ground_state": ["The learned potential PET-OMat, first guess at the structure, which DFT may not use (68 atoms): 30 s on 4 vCPUs (AMD EPYC).", "r²SCAN+U+rVV10 single point, 2 runs (68 atoms, spin-polarised): 37 s (12 k-points) and 37 s (16 k-points) on 4 vCPUs (Intel Xeon 6975P-C).", "r²SCAN+U+rVV10 single point (68 atoms, 12 k-points): 6 s on 16 vCPUs (AMD EPYC).", "r²SCAN+U+rVV10 relaxation, 4 runs (68 atoms): from 32 s (16 k-points, 2 steps) to 2.6 min (12 k-points, 12 steps) on 4 vCPUs, summing to 5.3 min.", "r²SCAN+U+rVV10 relaxation (68 atoms, 60 k-points, 2 steps): 20 s on 16 vCPUs (AMD EPYC).", "r²SCAN+U+rVV10 single point with band energies (68 atoms, 60 k-points, bands at 47 k-points): 4 s on one H100 GPU.", "r²SCAN+U+rVV10 single point with band energies (68 atoms, 60 k-points, bands at 22 k-points): 25 s on 16 vCPUs (AMD EPYC).", "r²SCAN+U+rVV10+SOC single point with band energies (68 atoms, 12 k-points, bands at 12 k-points): 4.5 min on 16 vCPUs (AMD EPYC).", "Together these used 1.9 vCPU-hours and 4 s of an H100."]}}